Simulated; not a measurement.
{"formula": "PbWO3(SeO3)", "space_group": "P-1", "property": "band gap", "method": {"name": "HSE06, without phonons or spin–orbit coupling, but for the values that name the coupling", "program": "dft", "known_error": "In our tests on 25 oxides of early transition metals to which it gave 2 to 4 eV, HSE06 missed the measured gap, mostly an edge of absorption, by 0.4 eV on average, and was usually too wide."}, "notes": ["HSE06's band edges were sought on its k-mesh, at points where the ground state's bands lie at or near their edges, and where its own levels pointed to a narrower gap. So a place that symmetry doesn't fix is usually taken from those bands, and is only rough.", "The change that spin–orbit coupling makes to the gap is from HSE06 made self-consistent with it.", "HSE06's band edges weren't searched for again with the coupling, so its gap with that may really be narrower.", "Coordinates of k are in the reciprocal axes of the conventional cell."], "caution": "The crystal's structure or ground state is in some doubt; see the notes after the results.", "values": {"band_gap_eV": 3.85, "gap_type": "indirect", "valence_top_at": "Γ", "conduction_bottom_at": "zone-boundary point k = (0, 0.5, 0.5)", "least_direct_gap_eV": 4.03, "least_direct_gap_at": "near k = (0, 0.4, 0.25)", "band_gap_with_spin_orbit_eV": 3.72, "least_direct_gap_with_spin_orbit_eV": 3.89}, "structure": {"cell": {"a": 6.908, "b": 7.243, "c": 10.977, "alpha": 80.39, "beta": 79.71, "gamma": 90.06}, "sites": [["Pb", "2i", 0.1748, 0.2087, 0.1505], ["Pb", "2i", 0.2547, 0.3608, 0.4852], ["W", "2i", 0.3303, 0.0475, 0.7979], ["W", "2i", 0.3319, 0.5451, 0.8006], ["Se", "2i", 0.1143, 0.6915, 0.2189], ["Se", "2i", 0.2092, 0.8579, 0.534], ["O", "2i", 0.0174, 0.1103, 0.8047], ["O", "2i", 0.0242, 0.4784, 0.8207], ["O", "2i", 0.0302, 0.1752, 0.3938], ["O", "2i", 0.0685, 0.6314, 0.3788], ["O", "2i", 0.2344, 0.7886, 0.8221], ["O", "2i", 0.2934, 0.0305, 0.6056], ["O", "2i", 0.2994, 0.059, 0.9567], ["O", "2i", 0.3121, 0.6571, 0.6006], ["O", "2i", 0.3223, 0.4532, 0.9573], ["O", "2i", 0.3565, 0.3139, 0.732], ["O", "2i", 0.4134, 0.3891, 0.2455], ["O", "2i", 0.4182, 0.9964, 0.2383]], "relaxed_in": "r²SCAN", "starting_structure": "a calculated one from the Materials Cloud three-dimensional crystals database, as copied in the data set Massive Atomic Diversity"}, "ground_state": {"method": "r²SCAN", "program": "dft", "energy_above_hull_meV_per_atom": 0, "band_gap_eV": 3.0, "band_gap_with_spin_orbit_eV": 2.88, "magnetic_order": "none"}, "notes_on_the_results": {"notes": ["The remaining notes are on the crystal's structure and ground state.", "The ground state's band edges weren't searched for again with spin–orbit coupling, so its gap with that may be too wide."]}, "run_times": {"this_property": ["HSE06 single point with band energies (36 atoms, 24 k-points, bands at 5 k-points): 55 s on 32 vCPUs (AMD EPYC).", "HSE06 single point with band energies (36 atoms, 8 k-points, bands at 2 k-points): 40 s on 16 vCPUs (AMD EPYC).", "HSE06+SOC single point with band energies (36 atoms, 8 k-points, bands at 2 k-points): 2.2 min on 32 vCPUs (AMD EPYC).", "Together these used 1.8 vCPU-hours."]}}